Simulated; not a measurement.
{"formula": "KPrSiSe4", "space_group": "P2_1", "property": "electric field gradients and quadrupole couplings", "method": {"name": "r²SCAN+rVV10", "program": "our DFT code", "known_error": "In our tests on 74 crystals, 83 quadrupole couplings of various elements lay typically 10% from the measured ones, and within 25% four times in five, though small ones can be far off."}, "notes": ["The gradients are for atoms at rest. Vzz is the tensor's principal value of largest size. A coupling is the size of eQVzz/h, for the isotope's tabulated quadrupole moment Q (Stone, IAEA, INDC(NDS)-0833, 2021). A site's number counts its element's sites in the structure's order.", "Any hyperfine field from the 4f moments of Pr is left out.", "The remaining notes are on the crystal's structure and ground state.", "Pr is calculated as trivalent, with its 4f electrons held in the core, so their moment and levels are left out. Its PAW file is pslibrary's, regenerated with an added f projector that was set by agreement with VASP.", "The gap in r²SCAN+rVV10 is usually too narrow, but the 4f levels that are left out, above all Pr's and Tb's, can really lie inside a wide gap, and make the real one narrower still."], "structure": {"cell": {"a": 6.778, "b": 6.969, "c": 8.874, "beta": 107.9}, "sites": [["K", "2a", 0.2337, 0, 0.4348], ["Pr", "2a", 0.2706, 0.009, 0.9478], ["Si", "2a", 0.2851, 0.4796, 0.1865], ["Se", "2a", 0.0895, 0.478, 0.3492], ["Se", "2a", 0.093, 0.4382, 0.9287], ["Se", "2a", 0.4751, 0.7402, 0.7631], ["Se", "2a", 0.4856, 0.7476, 0.2229]], "relaxed_in": "r²SCAN+rVV10", "starting_structure": "a calculated one from the Materials Project"}, "values": {"sites": {"K": {"Vzz_1e21_V_per_m2": 0.82, "asymmetry": 0.41, "Vzz_axis": "at 49° to its shortest bond (to Se)", "isotope": "39K", "quadrupole_coupling_size_MHz": 1.2, "highest_NQR_line_MHz": 0.615}, "Pr": {"Vzz_1e21_V_per_m2": null}, "Si": {"Vzz_1e21_V_per_m2": -0.9, "asymmetry": 0.5}, "Se1": {"Vzz_1e21_V_per_m2": 25.8, "asymmetry": 0.22}, "Se2": {"Vzz_1e21_V_per_m2": 22.0, "asymmetry": 0.25}, "Se3": {"Vzz_1e21_V_per_m2": 21.5, "asymmetry": 0.13}, "Se4": {"Vzz_1e21_V_per_m2": 22.1, "asymmetry": 0.06}}}, "ground_state": {"method": "r²SCAN+rVV10", "program": "our DFT code", "energy_above_hull_meV_per_atom": 0, "magnetic_order_without_4f_moments": "none"}, "notes_on_the_results": {"notes": ["In 10²¹ V/m², Vzz comes out as −7.01 (asymmetry 0.63) at Pr. That isn't given as a value, since the 4f electrons are frozen as a round shell, which leaves out their own gradient."]}, "run_times": {"this_property": ["Our DFT code, r²SCAN+rVV10 single point with electric field gradients (14 atoms, 96 k-points): 19 s on 16 vCPUs (AMD EPYC)."]}}